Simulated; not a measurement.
{"formula": "Ti3Mn", "space_group": "P4/mmm", "property": "magnetic ordering temperature, exchange couplings and magnons", "method": {"name": "r²SCAN linear response, with a classical Monte Carlo", "program": "The DFT code and UppASD 6.0.2"}, "notes": ["The spins are turned slightly, with all the electrons free to relax, and the energy is mapped on E = −Σ J e·e over pairs of unit vectors, so a positive J favours parallel spins.", "The model leaves out anisotropy, which can hold a collinear order against a small gain.", "The Curie–Weiss temperature is much rougher than an ordering temperature, and can have the wrong sign where couplings compete.", "A coupling's neighbours are the number of such pairs that an atom of its first site has, on average.", "An element's sites are numbered as they come in the structure.", "The remaining notes are on the crystal's structure and ground state.", "r²SCAN can give a metal moments that are too large, or that the real one lacks, and can choose the wrong order."], "caution": "Some of these results are doubtful; see the notes after them.", "values": {"neel_temperature_K": null, "mean_field_temperature_K": null, "curie_weiss_temperature_K": -280, "model_keeps_the_order": false, "magnon_bandwidth_meV": null, "mean_spins_with_what_they_induce_μB": {"Ti1": 1.48}, "chief_couplings": [{"pair": "Ti1–Ti1", "distance_Å": 3.0, "neighbours": 4, "spins": "opposed", "J_meV": -18.5}, {"pair": "Ti1–Ti1", "distance_Å": 4.25, "neighbours": 4, "spins": "parallel", "J_meV": -3.8}, {"pair": "Ti1–Ti1", "distance_Å": 6.01, "neighbours": 4, "spins": "parallel", "J_meV": 5.1}, {"pair": "Ti1–Ti1", "distance_Å": 6.72, "neighbours": 8, "spins": "opposed", "J_meV": 1.1}, {"pair": "Ti1–Ti1", "distance_Å": 9.01, "neighbours": 4, "spins": "opposed", "J_meV": -2.1}, {"pair": "Ti1–Ti1", "distance_Å": 9.05, "neighbours": 8, "spins": "parallel", "J_meV": -0.7}]}, "structure": {"cell": {"a": 3.004, "c": 6.772}, "sites": [["Ti", "1a", 0, 0, 0], ["Ti", "2h", 0.5, 0.5, 0.2907], ["Mn", "1b", 0, 0, 0.5]], "relaxed_in": "r²SCAN", "starting_structure": "a calculated one from the Alexandria database"}, "ground_state": {"method": "r²SCAN", "program": "dft", "energy_above_hull_meV_per_atom": 49, "magnetic_order": "antiferromagnetic"}, "notes_on_the_results": {"notes": ["The state that began with all its spins parallel has lost its moments, and lies 32 meV per spin above this order in r²SCAN, which is far less than parallel spins do in the model. So its spins don't follow the model, and none of these values can be relied on.", "In this calculation it is a metal.", "All of one atom's couplings add up to: Ti1 +76.0 meV. In such a sum each counts as positive where it favours this order. The model fades them out between 12 and 24 Å, and each sum is of the faded ones, though the chief couplings are given whole. In the model, parallel spins lie 74 meV per spin above this order, with the structure held.", "Cooled in UppASD, the model ends in another collinear order, 3.7 meV per spin below this order. That gain is 9.0% of the cooled state's energy. In that state the Ti1–Ti1 pairs at 9.05 Å that are parallel in this order have a mean cosine of −1.00, and the Ti1–Ti1 pairs at 9.54 Å that are opposed in this order have a mean cosine of +1.00.", "In a classical Monte Carlo (UppASD) the cooled state orders at 226 K, against 323 K in mean field. Since that state isn't the collinear order that was calculated, neither of its temperatures is given as a value. Couplings from small turns may not hold so far from the calculated order, so they suggest only that turning some spins would lower it.", "The response is on a k-mesh of 864 points, with a smearing of 0.1 eV.", "A metal's distant couplings converge slowly. In our test on 142 metals of up to 16 atoms, by the force theorem, a k-mesh 1.5 times as fine, with the couplings faded out by 36 Å, changed the mean-field temperature by a median 1%. It changed those stiffnesses and magnon speeds that we would give as values by a median 3%, and one in ten by over 14%, and it reversed the order's stability against small turns in 9 of the metals.", "The remaining notes are on the crystal's structure and ground state.", "Another structure of this formula, one from Alexandria in space group Immm, lies 47 meV per atom below the crystal."]}, "run_times": {"this_property": ["r²SCAN single point (8 atoms, 128 k-points, spin-polarised, light settings): 16 s on 4 vCPUs (Intel Xeon).", "r²SCAN single point with exchange couplings (8 atoms, 864 k-points, spin-polarised): 15 min on 8 vCPUs (Intel Xeon).", "UppASD, classical Heisenberg Monte Carlo temperature scan with the model's ground state (2 spins and 958 couplings per cell, supercells of some thousands of spins): 6.7 min on 2 vCPUs (AMD EPYC).", "Together these used 2.3 vCPU-hours."]}}